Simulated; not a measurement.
{"property": "formation energy and charge levels of a defect in a 2D semiconductor or insulator", "host": "monolayer GeS (puckered)", "formula": "GeS", "defect": "Ag on a site of Ge", "symbol": "Ag_Ge", "series": ["Atoms on a site of Ge, in monolayer GeS, with what is put in changing", "Monolayers with Ag on the site of a cation, with the host changing"], "method": "Plane-wave PAW DFT in our DFT code, on a free-standing monolayer that repeats only in its plane, with no symmetry and no vibrations. r²SCAN+rVV10 made 68 rough relaxations in a cell of 48 sites at one k-point, from different sites, remade bonds, random moves and net spins, and from the lowest neutral shapes among 120 relaxations in a learned potential. The search had no starts from the learned potential PET-MAD. In 3,051 other cases its starts gave a neutral form over 0.1 eV (4% of a typical gap) below the other first starts' in 1.0%, and such a form of another defect in 2.4%. That test covered only neutral states. r²SCAN+rVV10 relaxed the lowest few at each charge in the main cell of 100 sites at Γ, and HSE06, which has no dispersion here, relaxed the lowest few of those, and each charge's shape at the next. r²SCAN+rVV10 also tried HSE06's lowest. rev-vdW-DF2 relaxed only r²SCAN+rVV10's lowest, or failing that HSE06's. Each of these three functionals has its own lattice, which is held. Forces were brought under 0.025 eV/Å. The charges from −2 to +2 were tried. The screened hybrid is a single point on HSE06's structure. It is r²SCAN with a share of exact exchange that follows the sheet's calculated screening, from 12% at short range to 100% at long range. Spin–orbit coupling is only in the values that name it, which are single points with any moment along the normal. Each listed charge's lowest state in the main cell was tested by our DFT code's search for lower electronic states. A charged cell is corrected to a lone defect by our own form of the dielectric-slab correction (after Komsa and others, Phys. Rev. X 4, 031044), with r²SCAN+rVV10's static polarisabilities and the far atoms' potentials.", "lab_check_and_known_error": "This kind missed its lab check for levels, sites and ionisation energies, and passed it for the type of doping. The levels were measured by tunnelling in Mo and W dichalcogenides on substrates, while these sheets are free, and are themselves uncertain by 0.1 to 0.35 eV. With spin–orbit shifts added, HSE06's one-electron levels missed 21 measured depths by 0.30 eV on average (14% of the gap, against a mark of 10%), mostly by being shallower, and ordered 87% of clearly different pairs rightly. Its charge transition levels missed 12 by 0.29 eV (15%), the screened hybrid's by 0.27 (14%), and both ordered only 55% rightly. HSE06 had the measured type of doping in 24 of 26 cases, and the site, shape or spin in 10 of 14, some of them measured on thicker crystals, and two hosts' ionisation energies missed by 3% on average. Before doubtful measurements were set aside those were 25 of 29, 10 of 15 and, for three hosts, 6%. No formation energy was checked against a measurement. In r²SCAN+rVV10, and mostly in Mo and W dichalcogenides, a cell about twice as large moved formation energies and levels by 0.02 eV on average (under 1% of the mean energy or gap), though a shallow carrier's can move by 0.2. In that functional VASP repeated 49 formation energies to 0.02 eV on average (0.7% of their mean size), and 99 levels to under 0.01 eV (0.3% of the gap). In 59 cases from across this kind, a search with three times the starts found an HSE06 state that was over 0.1 eV lower (4% of a typical gap) at 10 of 195 charges, by up to 0.85 eV, though at none in a Mo or W dichalcogenide.", "definitions": "A defect counts as named while its guests stay near their sites and no other atom leaves its own by most of a bond. Other defects of the same atoms, such as swaps, weren't searched in full. Charge transition levels are thermodynamic, between the lowest shapes and spins found at each charge, and include the weakly screened energy of charging a sheet in vacuum. Of the band gaps, only the screened hybrid's and G₀W₀'s have that energy too, so a level just beyond another method's edge (a negative depth) can be inside a free sheet's gap. The screened hybrid's depths can be a few tenths of an eV too large, as its gap is mostly wider than G₀W₀'s and lacks spin–orbit coupling. A substrate or a dielectric would narrow the gap, and make donors and acceptors shallower. A carrier spreads over the cell if its mean weight on the outer half of the atoms is over 60% of that on all. A charge that is only such a carrier isn't counted, and a method that doesn't hold a charge has no value for its levels. A defect that is positive at mid-gap acts as a donor, and one that is negative as an acceptor, while a neutral one may still be a deep trap. There two charges are given where a level lies within 0.1 eV, and a neutral defect's spread carrier counts as given up. The screening length is 2π times the in-plane polarisability. One-electron levels are Kohn–Sham eigenvalues above that method's valence band, aligned by the far atoms with no charge correction. They're among the ten bands on either side of the last filled one, less those that spread over the cell. Without spin or spin–orbit coupling each holds two electrons. HSE06's solid reservoirs have r²SCAN+rVV10's cells, which are scaled to its own minimum unless they hold layers, chains or molecules. In a limit that is rich in one of the host's elements, the monolayer sets the other's, and no further compound is considered. A method in which the monolayer is unstable against its elements has no such limits. Heights count from the bent sheet, and nearest atoms are in Å from the defect's middle, with z along the normal. Moments are Hirshfeld's. A small v is a vacancy.", "notes": ["Ag_Ge(+1) is counted, in r²SCAN+rVV10 and the runs that start from it, with another shape. There: One Ag lies 0.55 Å inwards and 0.28 Å sideways from a site of Ge, with 3 S at 2.41 and 2.44 (×2) Å. The sheet bends by 0.3 Å across the cell.", "At the charge +2, r²SCAN+rVV10 didn't hold a further hole at the defect.", "At the charge -2, r²SCAN+rVV10 didn't hold a further electron at the defect."], "host_values": {"lattice_constants_Å": {"HSE06": [3.543, 4.653], "r²SCAN+rVV10": [3.533, 4.606], "rev-vdW-DF2": [3.67, 4.376]}, "bonds_in_HSE06_Å": {"Ge–S": [2.4, 2.41]}, "band_gap_eV": {"HSE06": 2.46, "screened hybrid": 3.46, "r²SCAN+rVV10": 1.98, "rev-vdW-DF2": 1.65, "r²SCAN+rVV10 with spin–orbit coupling": 1.96, "G₀W₀ from r²SCAN, on HSE06's structure": 3.44}, "valence_band_from_the_vacuum_eV": {"HSE06": -5.59, "screened hybrid": -6.14, "r²SCAN+rVV10": -5.34, "rev-vdW-DF2": -5.16, "r²SCAN+rVV10 with spin–orbit coupling": -5.34}, "static_screening_length_in_r²SCAN+rVV10_Å": 34.8, "carriers_trapped_by_the_perfect_sheet": {"about": "In the same cells and methods, the sheet with no defect was searched for a pair of holes or of electrons that traps itself, from joined atoms and broken bonds, and in HSE06 for a single carrier, from a few distortions. A positive depth means that they are lower trapped than in the band, and a negative one that the state is metastable. No barrier to trapping was calculated, and none of this was checked against a measurement.", "states": [{"carriers": "an electron", "structure_in_HSE06": "No bond is made or broken. The sheet bends by 0.1 Å across the cell. The largest moment is 0.28 μB, on Ge.", "transition": "(0/-1)", "below_the_conduction_band_eV": {"HSE06": -0.33, "screened hybrid": 0.19}}, {"carriers": "two electrons", "structure_in_HSE06": "One S lies 0.87 Å outwards and 0.64 Å sideways from a site of S, with 2 Ge at 2.31 Å. From it, that site's other neighbours are 1 Ge at 3.06 Å. Of the host's atoms, these have drawn apart: Ge–S from 2.41 to 3.12 Å and Ge–S from 2.41 to 3.13 Å. The sheet bends by 0.4 Å across the cell.", "transition": "(0/-2)", "below_the_conduction_band_eV": {"HSE06": -0.29, "screened hybrid": 0.2, "r²SCAN+rVV10": -0.5}}, {"carriers": "a hole", "structure_in_HSE06": "No bond is made or broken. The sheet bends by 0.2 Å across the cell. The largest moment is 0.40 μB, on Ge.", "transition": "(+1/0)", "above_the_valence_band_eV": {"HSE06": -0.45, "screened hybrid": 0.01}}, {"carriers": "two holes", "structure_in_HSE06": "One S lies 0.40 Å outwards and 1.13 Å sideways from a site of S, with 3 Ge at 2.27, 2.50 and 2.58 Å. From it, that site's other neighbours are 1 Ge at 4.03 Å. The sheet bends by 0.5 Å across the cell.", "transition": "(+2/0)", "above_the_valence_band_eV": {"HSE06": -0.61, "screened hybrid": -0.24, "r²SCAN+rVV10": -0.97}}]}, "formation_energy_eV_per_formula_unit": {"HSE06": -0.44, "r²SCAN+rVV10": -0.32, "rev-vdW-DF2": -0.46}}, "formation_energy_when_neutral_eV": {"from fcc Ag and diamond-structure Ge": {"HSE06": 1.08, "r²SCAN+rVV10": 1.15, "rev-vdW-DF2": 1.14}, "on the two limits": "They are lower bounds, since a guest's own compounds with the host's elements may form first, which can raise them by several eV.", "Ge-rich, with Ag from fcc Ag": {"HSE06": 1.08, "r²SCAN+rVV10": 1.15, "rev-vdW-DF2": 1.14}, "S-rich, with Ag from fcc Ag": {"HSE06": 0.64, "r²SCAN+rVV10": 0.83, "rev-vdW-DF2": 0.68}}, "charge_with_the_Fermi_level_at_mid_gap": {"HSE06": "-1", "screened hybrid": "-1", "r²SCAN+rVV10": "-1", "rev-vdW-DF2": "-1"}, "charges_stable_within_the_gap": {"HSE06": [1, 0, -1], "screened hybrid": [1, 0, -1]}, "charge_transition_levels": [{"transition": "(+1/0)", "caution": "Some of these results are doubtful; see the notes after them.", "from_the_vacuum_eV": {"HSE06": -5.44, "screened hybrid": -5.59, "r²SCAN+rVV10": -5.57, "rev-vdW-DF2": -5.34, "r²SCAN+rVV10 with spin–orbit coupling": -5.57}, "above_the_valence_band_eV": {"HSE06": 0.15, "screened hybrid": 0.55, "r²SCAN+rVV10": -0.24, "rev-vdW-DF2": -0.19, "r²SCAN+rVV10 with spin–orbit coupling": -0.24}, "below_the_conduction_band_eV": {"HSE06": 2.31, "screened hybrid": 2.91, "r²SCAN+rVV10": 2.22, "rev-vdW-DF2": 1.84, "r²SCAN+rVV10 with spin–orbit coupling": 2.19}, "notes_on_the_results": {"caution": ["The defect overlaps its images, so this value depends on the cell's size. In r²SCAN+rVV10 it moves by -0.25 eV from Γ to the zone's boundary. At the charge +1, r²SCAN+rVV10 has another shape or spin than HSE06, and rev-vdW-DF2 starts from that."]}}, {"transition": "(0/-1)", "from_the_vacuum_eV": {"HSE06": -4.94, "screened hybrid": -5.01, "r²SCAN+rVV10": -4.84, "rev-vdW-DF2": -4.65, "r²SCAN+rVV10 with spin–orbit coupling": -4.84}, "above_the_valence_band_eV": {"HSE06": 0.65, "screened hybrid": 1.13, "r²SCAN+rVV10": 0.49, "rev-vdW-DF2": 0.51, "r²SCAN+rVV10 with spin–orbit coupling": 0.49}, "below_the_conduction_band_eV": {"HSE06": 1.81, "screened hybrid": 2.33, "r²SCAN+rVV10": 1.49, "rev-vdW-DF2": 1.15, "r²SCAN+rVV10 with spin–orbit coupling": 1.46}}], "agreement_of_the_methods": "HSE06, r²SCAN+rVV10 and rev-vdW-DF2 agree on the sign of the formation energy from the elements, and span 0.07 eV, or 6% of the largest. HSE06, screened hybrid, r²SCAN+rVV10 and rev-vdW-DF2 agree on its charge at mid-gap. From the vacuum, the 4 functionals' (+1/0) levels span 0.25 eV, or 10% of HSE06's gap. From the vacuum, the 4 functionals' (0/-1) levels span 0.36 eV, or 15% of HSE06's gap.", "states": [{"charge": 1, "method": "HSE06", "net_spin_μB": 0, "structure": "One Ag lies 0.97 Å inwards and 0.20 Å sideways from a site of Ge, with 3 S at 2.46 (×2) and 2.52 Å and 1 Ge at 2.60 Å. The sheet bends by 0.3 Å across the cell.", "Bader_charges_e": ["Ag +0.37"], "one_electron_levels_in_the_gap_eV": {"HSE06": ["1.54: empty, 44% on Ge, 43% on S, 13% on Ag", "2.21: empty, 54% on S, 45% on Ge"], "r²SCAN+rVV10 with spin–orbit coupling": ["0.15 (×2): empty"]}, "charge_correction_eV": 0.63, "nearest_atoms": ["Ag 0.00 0.00 0.40", "S -1.81 -1.48 1.13", "S 1.96 -1.42 0.84", "S 0.10 1.48 -1.64", "Ge -1.59 1.90 -0.39", "Ge -1.74 -2.22 -1.19", "Ge 1.91 -2.23 -1.39", "Ge 3.65 0.19 1.12", "S -1.62 3.32 1.27", "S 1.92 3.30 0.94", "Ge -3.60 -0.03 1.45"], "next_states_found": [{"higher_by_eV": {"HSE06": 0.46}, "net_spin_μB": 0, "structure": "One Ag lies 0.50 Å inwards and 0.38 Å sideways from a site of Ge, with 3 S at 2.43 (×2) and 2.45 Å. The sheet bends by 0.5 Å across the cell."}]}, {"charge": 0, "method": "HSE06", "net_spin_μB": 1, "structure": "One Ag lies 0.67 Å inwards and 0.23 Å sideways from a site of Ge, with 3 S at 2.48 (×2) and 2.49 Å. The sheet bends by 0.2 Å across the cell.", "largest_moments_μB": ["Ge 0.40", "S 0.16", "S 0.12", "S 0.10"], "Bader_charges_e": ["Ag +0.41"], "one_electron_levels_in_the_gap_eV": {"HSE06": ["0.92: down, empty, 51% on S, 45% on Ge"], "r²SCAN+rVV10 with spin–orbit coupling": ["0.17: empty"]}, "nearest_atoms": ["Ag 0.00 0.00 0.57", "S -0.03 1.35 -1.50", "S -1.96 -1.45 1.01", "S 1.94 -1.47 1.07", "Ge 1.82 -2.12 -1.22", "Ge -1.84 -2.11 -1.26", "S 1.73 3.31 1.10", "Ge 1.79 2.58 -1.08", "S -1.82 3.29 0.93", "Ge -3.61 0.20 1.16", "Ge 3.59 0.13 1.26"], "next_states_found": [{"higher_by_eV": {"HSE06": 0.25}, "net_spin_μB": 1, "structure": "One S lies 0.96 Å outwards and 0.93 Å sideways from a site of S, with 2 Ge at 2.19 and 2.38 Å. One Ge lies 1.12 Å inwards and 0.96 Å sideways from a site of Ge, with 3 S at 2.19 and 2.29 (×2) Å and 1 Ag at 2.52 Å. One Ag lies 0.28 Å inwards and 0.35 Å sideways from a site of Ge, with 2 S at 2.42 and 2.48 Å and 1 Ge at 2.52 Å. The sheet bends by 0.3 Å across the cell."}]}, {"charge": -1, "method": "HSE06", "net_spin_μB": 0, "structure": "One Ag lies 0.67 Å inwards and 0.24 Å sideways from a site of Ge, with 3 S at 2.45 and 2.51 (×2) Å. The sheet bends by 0.2 Å across the cell.", "Bader_charges_e": ["Ag +0.39"], "one_electron_levels_in_the_gap_eV": {"HSE06": ["0.12: filled, 60% on S, 35% on Ge, 5% on Ag"], "r²SCAN+rVV10 with spin–orbit coupling": ["0.14 (×2): filled"]}, "charge_correction_eV": 0.67, "nearest_atoms": ["Ag 0.00 0.00 0.51", "S 0.00 1.24 -1.60", "S -1.94 -1.48 1.08", "S 1.94 -1.48 1.08", "Ge 1.82 -2.11 -1.18", "Ge -1.82 -2.11 -1.18", "S -1.76 3.24 0.78", "S 1.76 3.24 0.78", "Ge -3.58 0.18 1.16", "Ge 3.57 0.18 1.16"]}], "lowest_neutral_shapes_of_the_search": [{"method": "r²SCAN+rVV10, roughly, in the small cell", "above_the_lowest_eV": 0.0, "net_spin_μB": 1, "structure": "One Ag lies 0.75 Å inwards and 0.20 Å sideways from a site of Ge, with 3 S at 2.43 and 2.49 (×2) Å."}, {"method": "r²SCAN+rVV10, roughly, in the small cell", "above_the_lowest_eV": 0.27, "net_spin_μB": 1, "structure": "One S lies 1.08 Å outwards and 1.06 Å sideways from a site of S, with 2 Ge at 2.18 and 2.37 Å. One Ge lies 1.03 Å inwards and 0.95 Å sideways from a site of Ge, with 3 S at 2.18 and 2.30 (×2) Å and 1 Ag at 2.47 Å. One Ag lies 0.42 Å inwards and 0.30 Å sideways from a site of Ge, with 2 S at 2.41 and 2.50 Å and 1 Ge at 2.47 Å. The sheet bends by 0.2 Å across the cell."}], "run_times": ["r²SCAN+rVV10 single point in our DFT code (48 atoms): 17 s on 4 vCPUs (AMD EPYC).", "r²SCAN+rVV10 rough relaxations of the search, up to eight in turn, in our DFT code, 17 runs (48 atoms): 84 to 2,029 s each on 4 vCPUs (AMD EPYC 9755).", "relaxations with a learned potential, and not DFT (48 atoms): 6 s on one shared H100.", "r²SCAN+rVV10 single point in our DFT code, 5 runs (100 atoms): 32 to 121 s each on 16 vCPUs (AMD EPYC, AMD EPYC 9755, Intel Xeon).", "r²SCAN+rVV10 relaxation in our DFT code, 11 runs (100 atoms): 128 to 506 s each on 16 vCPUs (AMD EPYC 9755).", "HSE06 single point in our DFT code (100 atoms): 12 s on one H200.", "HSE06 relaxation in our DFT code, 8 runs (100 atoms): 13 to 40 s each on one H100.", "HSE06 search for a lower electronic state in our DFT code, 3 runs (100 atoms): 27 to 35 s each on one H100.", "r²SCAN+rVV10 search for a lower electronic state in our DFT code, 4 runs (100 atoms): 284 to 393 s each on 16 vCPUs (AMD EPYC 9755).", "screened hybrid single point in our DFT code (100 atoms): 23 s on one H200.", "screened hybrid single point with a search for a lower electronic state in our DFT code, 3 runs (100 atoms): 33 to 85 s each on one H100.", "rev-vdW-DF2 single point in our DFT code (100 atoms): 49 s on 16 vCPUs (Intel Xeon).", "rev-vdW-DF2 relaxation with a search for a lower electronic state in our DFT code, 3 runs (100 atoms): 119 to 255 s each on 16 vCPUs (AMD EPYC 9755).", "r²SCAN+rVV10 spin–orbit single point in our DFT code (100 atoms): 9 s on one H200.", "r²SCAN+rVV10 spin–orbit single point with a search for a lower electronic state in our DFT code, 3 runs (100 atoms): 15 to 23 s each on one H100."]}